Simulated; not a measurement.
{"film": "amorphous InGaZnO₄ of low density (5.53 g/cm³)", "atoms_in_a_cell": {"In": 24, "Ga": 24, "Zn": 24, "O": 96}, "method": "Plane-wave PAW calculations in our DFT code, on periodic amorphous cells of about 72 metal atoms, which a learned potential quenched and r²SCAN relaxed. The other methods are single points there, and the nuclei are at rest. DD-PBE0 has 1/ε∞ of exact exchange, and HISS is a double range-separated hybrid. DD-RSH-CAM has Thomas and Fermi's range here, counting the d shells, which isn't fitted to ε(q) as the published method's is. In the gaps that share is 0.292 and that range 1.27 Å⁻¹, while for ε∞ DD-PBE0's share is 1.11 over r²SCAN's ε∞ of the cell. The structures are from the one k-point (¼, ¼, ¼), and the levels and masses from a 2×2×2 mesh that includes Γ. Permittivities are by perturbation theory, with the field on a shifted 2×2×2 mesh. The middle of the smooth cutoff is at 540 eV, or 510 in the hybrids and 570 in TASK, and the ageing's trials were at 330.", "film's_making": "The film is modelled by 8 cubic, periodic and stoichiometric cells of 168 atoms, with no surface and no hydrogen of their own. A learned potential cooled each from a melt, at 10 K/ps from 1,900 to 700 K, in a swollen box that it then released, which left it less dense, with wider voids. r²SCAN relaxed the cells to zero pressure, though a cube keeps a shear stress of about 1 GPa, and aged them: it put a vacancy (neutral, and +2) or a proton at each O, or a hydride beside each metal atom, relaxed, undid that and relaxed again, and kept any form that was over 0.04 eV lower with no O–O or metal–metal bond. A wider search can still find lower ones. A sputtered or ALD film isn't made so, and its structure may differ.", "definitions": "The gap is from the highest filled level to the lowest empty one. The former is a localised tail state, so it isn't a Tauc gap. An edge's zero is the electrostatic potential within 0.5 Å of the O nuclei, less the free atom's, as a mean. It depends on the PAW datasets, so only changes between films in one method mean anything. Those aren't band offsets, since the zero moves with O's neighbours, as a core level does. The mass is the mean of three at the conduction band's minimum, with no carriers. The ions' part is harmonic and at fixed strain, and one soft mode can raise it greatly, so a film's is its cells' median. A metal atom is bonded to each O within 2.65 Å for In, 2.4 for Ga and 2.5 for Zn. The number of atoms that a state is spread over is the inverse of the sum of their shares' squares. Bragg strength is the mean of the three largest |⟨exp(ik·r)⟩|², and crystal-like atoms are counted by Steinhardt's q₆, each for the more ordered of the cations and the anions. A cell that passed 0.35 or 25% was dropped.", "known_errors": "In one cell of InGaZnO₄, Γ alone gave gaps within 0.05 eV (1.1%) of this mesh's in r²SCAN, TASK, HSE06, PBE0, DD-RSH-CAM and G₀W₀, and finer meshes raised r²SCAN's ε∞ by 0.4%. G₀W₀'s gap there, at Γ, was 21% wider from HSE06 than from r²SCAN. Before any ageing, eight cells of InGaZnO₄ that were three times as large had mean gaps at Γ 11 ± 4% narrower in r²SCAN and 7 ± 2% in HSE06 than eight of this size (with standard errors). So the gap isn't converged in size, probably since a larger cell holds a deeper tail state. In r²SCAN those cells were 1.3 ± 0.8% denser, and their mean bonds 0.1 to 0.2% longer. For ten cells drawn at random across the films, r²SCAN in VASP (at 600 eV, with its own PAW datasets) gave gaps at Γ 1.2 to 2.7% narrower than our DFT code's, and pressures of 0.8 to 1.1 GPa, which our DFT code's stiffnesses turn into 0.8 to 1.2% more volume. With harder datasets, at 750 eV and Γ alone, one of them had −0.6 GPa.", "lab_check": "Against measured films, r²SCAN's densities of InGaZnO₄, In₂O₃ and Ga₂O₃ were 2.3% off and the peaks of six bond lengths 0.9% (root mean squares), within our bars of 5 and 2%. Ten measured gaps, of eight compositions from In:Ga:Zn 1:0:1 to Ga₂O₃, were compared with the nearest of ours. On average HSE06's were 21% too narrow, which misses our bar of 15%, r²SCAN's 56%, TASK's 25% and those of G₀W₀ on r²SCAN 6%, while HISS's were 8% too wide, DD-PBE0's 9% and DD-RSH-CAM's 34%. A measured gap is an extrapolated onset, which leaves out the tail states that set these. HSE06's changes with composition were off by 18% of the measured changes (0.14 eV), within our bar of 50%. With no bar set, for InGaZnO₄ and Ga₂O₃ the root of DD-PBE0's ε∞ was 3 to 5% under the refractive index at 620 to 980 nm, and that ε∞ with the ions' part was 1 and 10% over the static permittivity. The masses and edges weren't checked.", "cell": 6, "structure_in_r²SCAN": {"cube's_side_Å": 13.2654, "positions_Å": ["In 3.602 10.787 7.138", "In 2.318 1.611 3.089", "In 1.215 0.533 8.373", "In 2.974 3.321 6.359", "In 10.063 12.411 1.297", "In 0.545 7.061 10.715", "In 5.074 10.210 10.804", "In 6.401 8.788 7.664", "In 11.065 5.468 9.290", "In 13.230 11.320 6.080", "In 2.892 6.968 5.717", "In 8.481 0.969 3.780", "In 12.913 12.094 13.014", "In 12.107 8.477 5.691", "In 5.385 12.861 12.656", "In 8.406 3.505 7.998", "In 7.651 1.767 0.083", "In 10.061 9.625 7.687", "In 7.774 9.835 12.616", "In 3.187 7.546 12.672", "In 5.134 10.013 1.409", "In 12.101 0.703 3.357", "In 2.149 4.498 11.835", "In 3.514 7.894 9.221", "Ga 11.015 5.542 4.197", "Ga 0.192 5.467 6.590", "Ga 1.435 10.055 11.486", "Ga 2.337 11.832 1.377", "Ga 5.474 2.436 7.755", "Ga 12.632 10.993 9.061", "Ga 5.232 10.591 4.557", "Ga 5.425 13.018 2.534", "Ga 8.024 4.268 4.949", "Ga 5.769 4.381 12.333", "Ga 5.528 5.974 3.982", "Ga 7.594 7.422 1.819", "Ga 2.003 9.898 4.155", "Ga 10.364 1.853 5.971", "Ga 2.838 1.712 0.288", "Ga 10.362 7.188 11.585", "Ga 8.752 13.193 11.135", "Ga 7.116 4.268 1.856", "Ga 4.970 0.443 5.160", "Ga 9.242 6.488 6.692", "Ga 7.985 4.903 10.939", "Ga 10.204 8.622 3.263", "Ga 3.222 12.390 10.052", "Ga 0.703 3.394 8.875", "Zn 10.248 11.826 4.937", "Zn 10.250 3.049 1.864", "Zn 13.153 2.226 0.736", "Zn 12.719 10.907 2.989", "Zn 10.018 5.961 1.260", "Zn 5.879 5.669 7.284", "Zn 10.871 1.541 12.323", "Zn 3.768 4.667 1.575", "Zn 6.221 7.396 10.579", "Zn 0.661 1.506 11.247", "Zn 1.061 8.562 7.775", "Zn 10.526 10.523 11.214", "Zn 6.301 0.470 9.730", "Zn 3.789 4.660 9.495", "Zn 11.766 4.484 12.171", "Zn 8.073 10.720 2.866", "Zn 3.394 7.794 2.718", "Zn 8.556 0.390 7.607", "Zn 7.948 10.865 9.613", "Zn 3.680 2.060 10.617", "Zn 0.029 3.197 4.508", "Zn 7.397 8.291 4.926", "Zn 11.072 2.108 9.462", "Zn 10.420 9.514 0.668", "O 9.446 7.825 1.769", "O 4.515 4.079 7.796", "O 9.001 2.710 4.922", "O 7.058 0.632 11.621", "O 10.250 1.252 2.577", "O 0.004 11.023 10.782", "O 4.193 11.968 1.255", "O 5.026 12.346 10.518", "O 8.741 9.360 4.083", "O 9.249 6.165 10.520", "O 4.834 1.533 9.201", "O 0.177 2.161 2.670", "O 3.205 2.839 1.681", "O 2.971 8.445 7.216", "O 1.467 11.184 13.113", "O 10.581 7.713 7.069", "O 4.901 11.955 5.800", "O 7.231 4.215 9.456", "O 7.503 3.565 12.240", "O 6.468 0.533 4.018", "O 5.834 10.806 12.739", "O 9.324 5.624 5.007", "O 4.311 3.910 11.328", "O 2.023 5.190 6.412", "O 4.541 1.863 6.210", "O 2.133 7.997 4.132", "O 2.083 10.928 5.749", "O 12.469 4.854 5.142", "O 11.259 7.382 4.124", "O 4.427 8.217 11.145", "O 10.954 3.786 10.475", "O 0.056 9.757 4.595", "O 12.158 12.528 1.751", "O 9.434 0.190 5.851", "O 13.003 12.447 7.907", "O 0.221 5.178 11.495", "O 5.924 9.354 5.693", "O 10.015 2.091 7.778", "O 8.745 10.736 1.028", "O 7.173 1.795 7.636", "O 9.781 8.836 12.156", "O 5.511 7.086 8.669", "O 6.739 8.680 0.831", "O 3.939 0.339 3.596", "O 11.741 7.225 10.261", "O 2.945 5.647 0.086", "O 6.990 9.242 10.636", "O 6.631 7.350 3.403", "O 11.400 3.031 0.212", "O 4.020 1.133 12.339", "O 12.211 12.294 4.537", "O 2.999 10.738 10.838", "O 11.120 11.152 12.911", "O 10.956 6.098 12.906", "O 6.159 11.194 2.995", "O 1.439 2.650 12.714", "O 11.947 1.918 5.136", "O 8.078 9.973 7.977", "O 10.828 10.623 9.339", "O 1.485 8.601 9.633", "O 7.970 12.840 9.243", "O 2.185 3.431 9.961", "O 0.305 7.272 6.543", "O 1.475 2.387 7.482", "O 8.689 11.343 11.337", "O 6.562 5.931 11.678", "O 1.915 2.812 4.672", "O 8.189 2.772 1.862", "O 11.245 9.824 2.378", "O 12.717 0.811 12.562", "O 1.298 8.361 12.240", "O 4.845 6.210 5.663", "O 2.773 12.316 8.268", "O 4.819 9.886 8.626", "O 13.044 1.899 9.519", "O 9.333 0.496 13.104", "O 5.569 4.189 0.880", "O 6.684 4.504 3.681", "O 12.921 9.823 7.627", "O 10.240 0.847 10.642", "O 1.951 0.404 1.317", "O 10.898 10.359 5.964", "O 9.806 5.084 7.722", "O 3.912 9.850 3.533", "O 2.708 6.160 10.203", "O 1.444 11.027 2.746", "O 10.744 4.760 2.595", "O 3.658 8.636 1.051", "O 6.317 0.444 1.090", "O 8.022 5.722 1.269", "O 2.115 0.564 10.341", "O 12.972 4.825 8.270", "O 7.621 7.328 6.636", "O 4.026 5.970 2.958", "O 9.193 12.253 3.326", "O 7.181 4.436 6.543"], "greatest_shear_stress_from_being_held_cubic_GPa": 0.8}, "network_in_r²SCAN": {"percent_of_atoms_by_their_number_of_bonds": {"In": {"4": 12, "5": 46, "6": 42}, "Ga": {"4": 83, "5": 17}, "Zn": {"4": 83, "5": 17}, "O": {"2": 1, "3": 57, "4": 42}}, "bonds'_quartiles_Å": {"In–O": [2.086, 2.146, 2.185], "Ga–O": [1.833, 1.86, 1.893], "Zn–O": [1.937, 1.978, 2.043]}, "percent_of_linked_polyhedra_that_share": {"a corner": 80, "an edge": 20, "a face": 1}, "radius_of_a_cell's_widest_void_to_the_nuclei_Å": 3.3, "Bragg_strength": 0.17, "percent_of_crystal-like_atoms": 0, "mean_Bader_charges_e": {"In": 1.94, "Ga": 1.94, "Zn": 1.32, "O": -1.3}}, "edge_states_in_HSE06": {"highest_filled": {"atoms_that_it_is_spread_over": 11, "percent_on": {"In": 2, "Ga": 2, "Zn": 15, "O": 82}}, "lowest_empty": {"atoms_that_it_is_spread_over": 146, "percent_on": {"In": 23, "Ga": 12, "Zn": 13, "O": 52}}}, "warnings_on_these_values": ["permittivities: soft_polar_mode"], "values": {"gap, in eV": {"r²SCAN": 1.4, "TASK": 2.41, "HSE06": 2.56, "HISS": 3.44, "DD-PBE0": 3.68, "DD-RSH-CAM": 4.53, "G₀W₀ on r²SCAN": 3.14}, "valence edge against a reference at the O atoms, in eV": {"r²SCAN": -10.1, "TASK": -10.58, "HSE06": -10.97, "HISS": -11.96, "DD-PBE0": -11.69, "DD-RSH-CAM": -12.57}, "conduction edge against a reference at the O atoms, in eV": {"r²SCAN": -8.7, "TASK": -8.17, "HSE06": -8.4, "HISS": -8.52, "DD-PBE0": -8.01, "DD-RSH-CAM": -8.04}, "electron's effective mass, in m₀": {"r²SCAN": 0.261, "TASK": 0.321, "HSE06": 0.287}, "optical permittivity ε∞": {"r²SCAN": 3.73, "DD-PBE0": 3.32}, "ions' part of the static permittivity": {"r²SCAN": 7.0}, "density, in g/cm³": {"r²SCAN": 5.36}, "mean In–O bond, in Å": {"r²SCAN": 2.165}, "mean Ga–O bond, in Å": {"r²SCAN": 1.875}, "mean Zn–O bond, in Å": {"r²SCAN": 1.999}, "mean number of bonds of In": {"r²SCAN": 5.29}, "mean number of bonds of Ga": {"r²SCAN": 4.17}, "mean number of bonds of Zn": {"r²SCAN": 4.17}, "mean number of bonds of O": {"r²SCAN": 3.41}}, "ageing_in_r²SCAN": {"trials": 927, "of_which_lowered_the_cell": 12, "lower_forms_taken": 8, "each_cell's_fall_in_energy_eV": [1.39], "like_trials_afterwards_at_random_sites": 24, "falls_of_over_0.04_eV_in_those": []}, "note_on_the_runs": "A run of the ageing, or of its test, holds dozens to hundreds of relaxations, of which only the longest gives the steps and atoms below. A figure in a warning there is one run's.", "run_times": ["anneals by molecular dynamics, and relaxations with a learned potential, and not DFT, 7 runs (168 atoms): 155 to 1,146 s each on one shared H100.", "r²SCAN relaxation of the atoms and the volume, in our DFT code, 4 runs (168 atoms): 8 to 14 s each on one H200.", "r²SCAN relaxations that age the cell, in our DFT code, 3 runs (168 to 169 atoms): 848 to 1,217 s each on one H200.", "permittivities by perturbation theory, in r²SCAN and then DD-PBE0, in our DFT code (168 atoms): 199 s on one H200.", "single points in r²SCAN, TASK, HSE06, HISS, DD-PBE0, DD-RSH-CAM, with the search for lower states, in our DFT code (168 atoms): 217 s on one H200.", "G₀W₀ on r²SCAN, in our DFT code (168 atoms): 38 s on one H200.", "effective masses by perturbation theory, in r²SCAN, TASK and HSE06, in our DFT code (168 atoms): 24 s on one H200.", "r²SCAN relaxations that test the cell's ageing, in our DFT code (167 atoms): 97 s on one H200."]}